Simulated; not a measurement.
{"formula": "Cs2TeI6", "space_group": "Fm-3m", "property": "point defect", "of": {"defect": "I vacancy"}, "method": {"name": "r²SCAN+rVV10 supercell at one k-point, searched from several starting structures in PBEsol, corrected for its size, and set against HSE06's band edges", "program": "VASP 6.6.1, with our DFT code for the band edges and the permittivity, and pydefect 0.10.1 for the correction", "known_error": "Seven anion vacancies' levels were 0.6 eV from measured ones on average; formation energies were 0.5 eV off for Schottky and Frenkel pairs, nearly all in halides, and a like calculation of neutral oxygen vacancies was 0.8 eV off."}, "notes": ["Charges from +1 to −1 were calculated, in a supercell of 54 atoms whose images lie 14.3 Å apart. There, at one mean-value k-point, away from Γ, VASP relaxed five defect structures with PBEsol, and then, with r²SCAN+rVV10, the best at each charge that the defect held. A relaxation stops, often at its first step in the second functional, once it is predicted to gain under 4 meV more in the first or 8 meV in the second, and that gain is counted. One that runs out of steps may have up to 50 meV left. The size correction (after Kumagai and Oba) uses a static permittivity of 9.0.", "The remaining notes are on the crystal's structure and ground state.", "The gap of a halide in r²SCAN+rVV10 is typically 25 to 35% too narrow, by our tests.", "With spin–orbit coupling a gap in r²SCAN+rVV10 is usually too narrow, so it needn't be nearer the real one than the gap without."], "caution": "Some of these results are doubtful; see the notes after them.", "values": {"host_band_gap_eV": 1.77, "stable_charges": [1, 0, -1], "transition_levels": [{"charges": "+1/0", "above_valence_band_eV": 0.86, "below_conduction_band_eV": 0.92}, {"charges": "0/-1", "above_valence_band_eV": 1.54, "below_conduction_band_eV": 0.23}], "formation_energy_with_fermi_level_at_valence_band_top_eV": {"+1": -0.12, "0": 0.74, "-1": 2.29}, "formation_energy_with_fermi_level_in_mid_gap_eV": 0.74, "growth_for_these_energies": {"chemical_potentials_from_elements_at_0_K_eV": {"I": -0.34}, "in_equilibrium_with": ["elemental Te", "solid CsI from the Materials Project"]}, "unpaired_electrons": {"+1": 0, "0": 1, "-1": 0}, "capture_of_a_carrier": {"charge_before": 1, "captures": "electron", "zero_phonon_line_eV": 0.92, "relaxation_energy_eV": 0.65, "mean_phonon_energy_meV": 18, "huang_rhys_factor": 36.6, "classical_barrier_to_nonradiative_capture_eV": 0.03, "emission_peak_if_radiative_eV": null, "emission_width_at_300_K_eV": null}}, "structure": {"cell": {"a": 11.683}, "sites": [["Cs", "8c", 0.25, 0.25, 0.25], ["Te", "4a", 0, 0, 0], ["I", "24e", 0.252, 0, 0]], "relaxed_in": "r²SCAN+rVV10", "starting_structure": "a calculated one from the Materials Project"}, "ground_state": {"method": "r²SCAN+rVV10", "program": "our DFT code", "energy_above_hull_meV_per_atom": 0, "magnetic_order": "none"}, "notes_on_the_results": {"notes": ["Aligned by the mean electrostatic potential, HSE06's valence-band top lies 0.19 eV below r²SCAN+rVV10's, and its conduction-band bottom 0.13 eV above r²SCAN+rVV10's, whose gap is 1.46 eV with the supercell's settings. These values leave out spin–orbit coupling, which narrows the ground state's gap by 0.23 eV. Unless it is said below, a deep level stays put while those edges move, so its depth changes by that edge's shift.", "At a charge of +1, its nearest Te (at first 2.94 Å away) moves about 0.15 Å outwards. At a charge of 0, with one unpaired electron and 89% of the atoms' spin on one Te and one I, its nearest Te (at first 2.94 Å away) moves about 0.25 Å inwards. At a charge of −1, its nearest Te (at first 2.94 Å away) moves about 0.45 Å inwards.", "By these energies the crystal can't form from I₂ at 1000 K and 1 bar (−1.06 eV for I), so the growth that needs the least of that gas is taken, whether or not it is the best.", "At a charge of +1 the defect can capture an electron from the conduction-band bottom, which frees 0.92 eV. The atoms then move, by 8.0 amu^½ Å in mass-weighted distance, and give 0.65 eV to phonons, so the emission peaks at 0.27 eV. Of that relaxation, 0.11 eV is the correction for the cell's size, mostly for the ions' polarisation beyond it. The motion and its forces are only those within the cell. By the forces that set off that motion, the phonons' mean energy is 18 meV, and so the Huang–Rhys factor is 37. That makes the band 0.25 eV wide at half its height in the cold, and 0.44 eV at 300 K. The two states' parabolas cross 0.03 eV up, which is the classical barrier to capture without light. Any error in HSE06's gap passes into these energies. Stiff modes rule the phonons' mean energy, so the Huang–Rhys factor is a lower bound. By these energies so much of what the capture frees goes to phonons that it would hardly give light, so its peak and width are only for information. In our tests in GaN, this method's emission peaks were 0.15 to 0.9 eV too low.", "With the Fermi level less than 0.12 eV above the valence-band top its energy is below zero, so it would form until it had pushed the Fermi level back."]}, "run_times": {"this_property": ["Our DFT code, r²SCAN single point, 2 runs (9 atoms): 7 s (3×3×3 k-mesh) and 9 s (5×5×5 k-mesh) on 4 vCPUs (Intel Xeon).", "Our DFT code, r²SCAN single point with band energies, 3 runs (9 atoms, 3×3×3 k-mesh): from 9 s (bands at 15 k-points) to 11 s (bands at 22 k-points) on 4 vCPUs (Intel Xeon), summing to 30 s.", "Our DFT code, HSE06 single point (9 atoms, 4×4×4 k-mesh): 51 s on 16 vCPUs (Intel Xeon).", "Our DFT code, r²SCAN single point with band energies (9 atoms, 4×4×4 k-mesh, bands at 4 k-points): 11 s on 4 vCPUs (Intel Xeon).", "Our DFT code, r²SCAN DFPT Γ-point phonons, permittivity and Born charges with their ground state (9 atoms, 4×4×4 k-mesh, further k-points of its own for the field's response): 54 s on 16 vCPUs (Intel Xeon).", "pydefect, finite-size charge corrections, 5 runs: 2 to 3 s each on 4 vCPUs (AMD EPYC), summing to 11 s.", "Its runs, timed or not, include those on the perfect crystal, and any on an element, but not those behind its hull of competing phases."]}}